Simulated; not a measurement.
{"subject": "Diffusion of one Mg adatom at a B step (with a triangular microfacet) of Ag(111)", "series": ["Adatoms at a B step (with a triangular microfacet) of Ag(111), in which the adatom changes", "Mg adatoms at a B step (with a triangular microfacet) of metals' close-packed faces, in which the substrate's metal changes"], "substrate": "The cell has Ag₉₆ and one adatom, in 11.53 × 13.52 Å at 90°, and is 25.5 Å high. It was cut from the fcc crystal (a = 4.077 Å in r²SCAN+rVV10), with close-packed rows along x, and its lowest 48 atoms are held. The slab is the vicinal (3 3 2) face, whose straight steps have no kinks and lie only five or six rows apart. The clean slab was relaxed in each semilocal method, also from one random shake, which found nothing lower by over 0.02 eV. No other reconstruction was tried, whatever the real face does.", "method": {"r²SCAN+rVV10": "Plane-wave PAW in the DFT code, with a cutoff of 450 eV (the middle of a smooth one), 3 × 3 k-points centred on Γ, Gaussian smearing of 0.15 eV extrapolated to zero, and a dipole correction. Sites and saddles were run without spin, unless a test of each found a lower magnetic state. Each site and saddle is converged to 0.03 eV/Å on DFT's own forces, and each saddle's DFT curvature along its path is negative or nearly zero, unless a doubt says otherwise. Forces had an SCF tolerance of 1e-6 eV an atom, which is looser than the default. Each energy had the default, and the program's search for lower electronic states.", "PBEsol": "Converged in the same way at its own lattice constant (-0.6%), with a cutoff of 420 eV. Its points began at r²SCAN+rVV10's, and it had no search of its own for other sites or paths.", "RPBE": "Converged in the same way at its own lattice constant (+3.3%), with a cutoff of 420 eV. Its points began at r²SCAN+rVV10's, and it had no search of its own for other sites or paths.", "search": "The learned potential PET-MAD-S v1.6.0, corrected to this case's 27 r²SCAN+rVV10 points, proposed the structures. From 18 unlike places it found 7 sites and traced 5 paths between sites, and 3 exchanges with one surface atom, of which DFT followed the lowest if it came within about 0.6 eV of the hops. Every energy here is DFT's, but which sites a saddle joins, and the stability of each point in other directions, rest on that corrected potential.", "left_out": "The energies have no zero-point or thermal part, and no spin–orbit coupling. The cell is neutral, and the surface has no defects but those named."}, "known_errors": ["Against 5 measured barriers along steps, r²SCAN+rVV10's median error is 35% (0.27 eV), and against 10 measured Ehrlich–Schwoebel barriers it is 0.15 eV (120% of their mean size), with 0.68 eV the worst. PBEsol's are 39% and 136%, and RPBE's 30% and 98%. Always guessing the median measured value would err by 18% and 0.05 eV (44%), so both miss our marks. It was noticed afterwards that one measured descent probably counts from a trap at the step's brink. Counted so, r²SCAN+rVV10's median error falls to 0.10 eV (85%), which still misses. Real steps have kinks, at which descent can be easier. On flat faces, mostly of metals, r²SCAN+rVV10's barriers have a median error of 26% against 87 measurements, which misses our mark of 20%.", "Against 26 measured adsorption energies of metal atoms, nearly all on metals, r²SCAN+rVV10's median error is 26% (0.53 eV; always guessing the measured median gives 15%), and it binds too strongly in 21. That misses our mark of 10%.", "A harder search from other starts, begun on another potential, was made for 7 random cases of this sort (1 slower one had not ended, and may do worse). It changed none of 27 barriers by over 0.03 eV, and 1 more had a value in only one of the searches. Rearranged structures are only met by chance, and it met one over 0.1 eV below the usual search's lowest in none of those cases.", "In 4 random cases at steps, one more layer with a finer k-mesh and more vacuum changed barriers by a mean of 0.02 eV (4% of their mean size) and at most 0.05 eV, and adsorption energies by a mean of 0.01 eV (1% or less of their mean size) and at most 0.01 eV. It changed one case's Ehrlich–Schwoebel barriers by more, from +0.09 to -0.06 eV by a hop, and from -0.07 to -0.16 by exchange. Wider terraces weren't tried. "], "meanings": "An adsorption energy is from the clean slab and the free atom, and is negative where the atom binds. The terrace's hop runs along the step, between the first and second rows behind the edge's own. A barrier for descending counts from the lowest site at the brink, or from the terrace's if the brink has none. An Ehrlich–Schwoebel barrier is the descent's saddle less that of the terrace's hop. In an exchange the adatom takes the place of an atom of the edge, and pushes it out to the step's foot. Exchange on the terrace and along the foot isn't covered, though on some (100) faces it is the terrace's easier move.", "energies_eV": {"barrier for hopping on the terrace": {"r²SCAN+rVV10": 0.039, "PBEsol": 0.039, "RPBE": 0.029}, "barrier for hopping along the step's foot": {"r²SCAN+rVV10": 0.198, "PBEsol": 0.212, "RPBE": 0.175}, "barrier for descending by a hop": {"r²SCAN+rVV10": 0.328, "PBEsol": 0.345, "RPBE": 0.255}, "Ehrlich–Schwoebel barrier, by a hop": {"PBEsol": 0.319}, "barrier for descending by exchange": {"r²SCAN+rVV10": 0.12, "PBEsol": 0.156, "RPBE": 0.067}, "Ehrlich–Schwoebel barrier, by exchange": {"PBEsol": 0.129}, "energy at the step's foot, from the terrace": {"PBEsol": -0.557}, "adsorption energy at the step's foot": {"r²SCAN+rVV10": -2.23, "PBEsol": -2.259, "RPBE": -1.512}}, "agreement_between_methods": ["The barrier for hopping along the step's foot spans 0.037 eV among these 3 methods, or 19% of their mean size.", "The adsorption energy at the step's foot spans 0.747 eV among these 3 methods, or 37% of their mean size.", "Of descent by a hop and descent by exchange, descent by exchange is lower in r²SCAN+rVV10, PBEsol and RPBE.", "They agree on the sign of each energy that more than one of them gives."], "rates_per_second": {"about": "At 25, 100, 250 and 400 °C, for crossing one copy of that saddle from the site that its barrier counts from, by transition-state theory with no tunnelling or recrossing. Every method takes r²SCAN+rVV10's prefactors, which treat the adatom alone, on a held slab, as a quantum harmonic oscillator. The prefactors haven't been checked against measurements, and an error of 0.1 eV in a barrier changes a rate 49-fold at 25 °C and 5.6-fold at 400 °C.", "hopping on the terrace": {"prefactor": "2.1e12, 2.1e12, 2.1e12, 2.1e12 (from vibrations of 2.8, 3.0 and 6.4 THz at the site, and 4.0 and 6.5 THz across the saddle)", "note": "The barrier is under 3 kT from 25 °C in r²SCAN+rVV10, PBEsol and RPBE. The motion is then no longer by separate hops, and the rate is only a scale.", "r²SCAN+rVV10": "4.7e11, 6.3e11, 9.0e11, 1.1e12", "PBEsol": "4.7e11, 6.3e11, 9.0e11, 1.1e12", "RPBE": "6.9e11, 8.6e11, 1.1e12, 1.3e12", "fastest_over_slowest": "1.5, 1.4, 1.2, 1.2"}, "hopping along the step's foot": {"prefactor": "2.5e12, 2.5e12, 2.5e12, 2.5e12 (from vibrations of 3.0, 5.1 and 5.9 THz at the site, and 5.5 and 6.6 THz across the saddle)", "r²SCAN+rVV10": "1.1e9, 5.2e9, 3.1e10, 8.2e10", "PBEsol": "6.5e8, 3.4e9, 2.2e10, 6.4e10", "RPBE": "2.7e9, 1.1e10, 5.1e10, 1.2e11", "fastest_over_slowest": "4.2, 3.2, 2.3, 1.9"}, "descending by a hop": {"prefactor": "2.7e12, 2.7e12, 2.7e12, 2.7e12 (from vibrations of 2.7, 3.1 and 6.4 THz at the site, and 3.5 and 5.8 THz across the saddle)", "r²SCAN+rVV10": "7.8e6, 1.0e8, 1.9e9, 9.5e9", "PBEsol": "4.0e6, 6.0e7, 1.3e9, 7.1e9", "RPBE": "1.3e8, 9.8e8, 9.5e9, 3.3e10", "fastest_over_slowest": "33, 16, 7.4, 4.7"}, "descending by exchange": {"prefactor": "2.1e12, 2.1e12, 2.1e12, 2.1e12 (assumed to be that for hopping on the terrace, so these rates may be tenfold off or more)", "note": "The barrier is under 3 kT from 25 °C in RPBE, and from 250 °C in r²SCAN+rVV10, and from 400 °C in PBEsol. The motion is then no longer by separate hops, and the rate is only a scale.", "r²SCAN+rVV10": "2.0e10, 5.1e10, 1.5e11, 2.7e11", "PBEsol": "4.9e9, 1.7e10, 6.7e10, 1.4e11", "RPBE": "1.6e11, 2.7e11, 4.8e11, 6.7e11", "fastest_over_slowest": "32, 16, 7.2, 4.6"}}, "sites_and_saddles_in_r²SCAN+rVV10": {"terrace site": {"nearest_neighbours_A": "2 Ag at 2.68, 1 Ag at 2.70", "distance_beyond_the_edge's_row_A": -4.14, "height_over_the_edge's_row_A": 2.15, "most_displaced_atom_of_the_slab": "Ag, by 0.05 Å", "adatom's_Bader_charge_e": 1.02, "adatom's_Hirshfeld_moment_muB": 0.0, "change_in_the_work_function_eV": -0.39, "atoms_around_the_adatom_A": "Mg 0.00 0.00 0.00; Ag -1.48 -0.42 -2.20; Ag 1.48 -0.42 -2.20; Ag 0.00 2.06 -1.75; Ag 0.00 -2.83 -2.56; Ag -2.87 2.01 -1.71; Ag 2.88 2.01 -1.71"}, "saddle on the terrace": {"energy_over_the_terrace_site_eV": 0.039, "nearest_neighbours_A": "1 Ag at 2.61, 1 Ag at 2.62, 1 Ag at 3.13", "distance_beyond_the_edge's_row_A": -3.68, "height_over_the_edge's_row_A": 2.15, "most_displaced_atom_of_the_slab": "Ag, by 0.12 Å", "adatom's_Bader_charge_e": 1.0, "adatom's_Hirshfeld_moment_muB": 0.0, "change_in_the_work_function_eV": -0.39, "adatom's_rough_share_of_the_motion_along_the_path": 0.99, "atoms_around_the_adatom_A": "Mg 0.00 0.00 0.00; Ag 0.77 -0.91 -2.33; Ag -0.77 1.65 -1.88; Ag 2.11 1.53 -1.74; Ag -2.11 -0.84 -2.16; Ag -0.71 -3.30 -2.66; Ag 0.71 4.00 -1.46; Ag -3.62 1.58 -1.80; Ag 3.62 -0.86 -2.24"}, "site at the brink": {"energy_over_the_terrace_site_eV": 0.022, "nearest_neighbours_A": "1 Ag at 2.67, 1 Ag at 2.68, 1 Ag at 2.72", "distance_beyond_the_edge's_row_A": -1.67, "height_over_the_edge's_row_A": 2.13, "most_displaced_atom_of_the_slab": "Ag, by 0.05 Å", "adatom's_Bader_charge_e": 1.0, "adatom's_Hirshfeld_moment_muB": 0.0, "change_in_the_work_function_eV": -0.4, "atoms_around_the_adatom_A": "Mg 0.00 0.00 0.00; Ag -1.48 -0.43 -2.18; Ag 1.49 -0.43 -2.18; Ag 0.01 2.04 -1.81; Ag 0.01 -2.83 -2.54; Ag -2.86 1.99 -1.78; Ag 2.87 1.99 -1.78"}, "saddle of the descent by a hop": {"energy_over_the_terrace_site_eV": 0.35, "nearest_neighbours_A": "2 Ag at 2.65", "distance_beyond_the_edge's_row_A": 1.04, "height_over_the_edge's_row_A": 1.91, "most_displaced_atom_of_the_slab": "Ag, by 0.04 Å", "adatom's_Bader_charge_e": 0.82, "adatom's_Hirshfeld_moment_muB": 0.0, "change_in_the_work_function_eV": -0.43, "adatom's_rough_share_of_the_motion_along_the_path": 0.99, "atoms_around_the_adatom_A": "Mg 0.00 0.00 0.00; Ag -1.48 -0.70 -2.08; Ag 1.48 -0.70 -2.08; Ag 0.00 -3.12 -2.40; Ag 0.00 0.68 -4.09; Ag -4.32 -0.70 -2.06; Ag 4.33 -0.70 -2.06"}, "saddle of the descent by exchange": {"energy_over_the_terrace_site_eV": 0.143, "nearest_neighbours_A": "1 Ag at 2.61, 1 Ag at 2.69, 1 Ag at 2.70", "distance_beyond_the_edge's_row_A": -1.04, "height_over_the_edge's_row_A": 1.81, "most_displaced_atom_of_the_slab": "Ag, by 0.78 Å", "adatom's_Bader_charge_e": 1.1, "adatom's_Hirshfeld_moment_muB": 0.0, "change_in_the_work_function_eV": -0.31, "adatom's_rough_share_of_the_motion_along_the_path": 0.26, "atoms_around_the_adatom_A": "Mg 0.00 0.00 0.00; Ag -0.01 2.11 -1.54; Ag 1.44 -1.15 -1.96; Ag -1.46 -1.14 -1.96; Ag 2.74 1.31 -1.56; Ag -2.76 1.31 -1.56; Ag -0.01 0.25 -4.07"}, "site at the step's foot": {"nearest_neighbours_A": "1 Ag at 2.73, 2 Ag at 2.80, 2 Ag at 2.84", "distance_beyond_the_edge's_row_A": 2.48, "height_over_the_edge's_row_A": -0.05, "most_displaced_atom_of_the_slab": "Ag, by 0.11 Å", "adatom's_Bader_charge_e": 1.23, "adatom's_Hirshfeld_moment_muB": 0.0, "change_in_the_work_function_eV": -0.13, "atoms_around_the_adatom_A": "Mg 0.00 0.00 0.00; Ag 0.00 -1.12 -2.48; Ag 1.44 1.36 -1.98; Ag -1.44 1.36 -1.98; Ag 1.42 -2.43 -0.34; Ag -1.43 -2.43 -0.34; Ag 2.88 -1.07 -2.38; Ag -2.88 -1.07 -2.38; Ag 0.00 3.77 -1.55"}, "saddle along the step's foot": {"energy_over_the_terrace_site_eV": -0.325, "nearest_neighbours_A": "1 Ag at 2.59, 1 Ag at 2.61, 1 Ag at 2.95, 1 Ag at 2.96", "distance_beyond_the_edge's_row_A": 2.44, "height_over_the_edge's_row_A": -0.04, "most_displaced_atom_of_the_slab": "Ag, by 0.20 Å", "adatom's_Bader_charge_e": 1.2, "adatom's_Hirshfeld_moment_muB": 0.0, "change_in_the_work_function_eV": -0.15, "adatom's_rough_share_of_the_motion_along_the_path": 0.93, "atoms_around_the_adatom_A": "Mg 0.00 0.00 0.00; Ag 0.00 1.49 -2.11; Ag 0.00 -2.59 -0.31; Ag 1.43 -1.04 -2.37; Ag -1.43 -1.04 -2.37; Ag 2.86 1.38 -1.97; Ag -2.87 1.38 -1.97; Ag 2.84 -2.41 -0.35; Ag -2.85 -2.41 -0.35"}}, "clean_surface": {"work_function_eV": {"r²SCAN+rVV10": 4.37, "PBEsol": 4.46, "RPBE": 4.12}}, "free_atom": {"moment_muB": {"r²SCAN+rVV10": 0.0, "PBEsol": 0.0, "RPBE": 0.0}}, "run_times": ["r²SCAN+rVV10 relaxation of a bulk metal in the DFT code (1 atoms): 8 s on 8 vCPUs (AMD EPYC).", "r²SCAN+rVV10 relaxation of a clean slab (96 atoms): 615 s on 16 vCPUs (AMD EPYC).", "search for sites and paths on the learned potential PET-MAD-S v1.6.0 (97 atoms): 601 s on 8 vCPUs (AMD EPYC).", "r²SCAN+rVV10 single points that steer the search in the DFT code, 4 runs (97 atoms): 19 to 26 s each on one H100.", "search for sites and paths on the learned potential PET-MAD-S v1.6.0, corrected to the DFT points so far, 3 runs (97 atoms): 227 to 525 s each on 8 vCPUs (AMD EPYC, Intel Xeon).", "r²SCAN+rVV10 points that settle a minimum, and its search for lower states, in the DFT code, 4 runs (97 atoms): 45 to 53 s each on one H100.", "r²SCAN+rVV10 points that settle a saddle, and its search for lower states, in the DFT code, 4 runs (97 atoms): 49 to 57 s each on one H100.", "r²SCAN+rVV10 single point of a clean slab, with the search for lower states, in the DFT code (96 atoms): 610 s on 16 vCPUs (AMD EPYC).", "r²SCAN+rVV10 states of a free atom in the DFT code (1 atoms): 36 s on 8 vCPUs (AMD EPYC).", "r²SCAN+rVV10 single points for the adatom's vibrations in the DFT code, 6 runs (97 atoms): 26 to 59 s each on one H100.", "PBEsol relaxation of a bulk metal in the DFT code (1 atoms): 8 s on 8 vCPUs (AMD EPYC).", "PBEsol relaxation of a clean slab, 2 runs (96 atoms): 49 to 337 s each on 16 vCPUs (AMD EPYC).", "PBEsol single point of a clean slab, with the search for lower states, in the DFT code (96 atoms): 371 s on 16 vCPUs (AMD EPYC).", "PBEsol states of a free atom in the DFT code (1 atoms): 6 s on 8 vCPUs (AMD EPYC).", "PBEsol points that settle a minimum, and its search for lower states, in the DFT code, 3 runs (97 atoms): 33 to 45 s each on one H100.", "PBEsol points that settle a saddle, and its search for lower states, in the DFT code, 4 runs (97 atoms): 33 to 46 s each on one H100.", "RPBE relaxation of a bulk metal in the DFT code (1 atoms): 8 s on 8 vCPUs (AMD EPYC).", "RPBE relaxation of a clean slab, 2 runs (96 atoms): 40 to 499 s each on 16 vCPUs (AMD EPYC).", "RPBE single point of a clean slab, with the search for lower states, in the DFT code (96 atoms): 484 s on 16 vCPUs (AMD EPYC).", "RPBE states of a free atom in the DFT code (1 atoms): 7 s on 8 vCPUs (AMD EPYC).", "RPBE points that settle a minimum, and its search for lower states, in the DFT code, 3 runs (97 atoms): 33 to 39 s each on one H100.", "RPBE points that settle a saddle, and its search for lower states, in the DFT code, 4 runs (97 atoms): 33 to 39 s each on one H100."]}